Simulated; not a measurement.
{"formula": "NaY(PO4)F", "space_group": "C2/m", "property": "point defect", "of": {"defect": "Cr on Y's site"}, "method": {"name": "r²SCAN supercell at one k-point, searched from several starting structures in PBEsol, corrected for its size, and set against HSE06's band edges", "program": "VASP 6.6.1, with our DFT code for the band edges and the permittivity, and pydefect 0.10.1 for the correction", "known_error": "Twenty-nine levels of Ti to Cu, nearly all in tetrahedral semiconductors, were 0.2 eV from measured ones on average, but both in gaps of over 3.5 eV were 0.8 too high; formation energies were 0.5 eV off for Schottky and Frenkel pairs, nearly all in halides, and a like calculation of neutral oxygen vacancies was 0.8 eV off."}, "notes": ["Charges from +3 to −3 were calculated, in a supercell of 64 atoms whose images lie 9.5 Å apart. There, at one mean-value k-point, away from Γ, VASP relaxed 46 defect structures with PBEsol, and then, with r²SCAN, the best at each charge that the defect held. A relaxation stops, often at its first step in the second functional, once it is predicted to gain under 4 meV more in the first or 8 meV in the second, and that gain is counted. One that runs out of steps may have up to 50 meV left. The size correction (after Kumagai and Oba) uses a static permittivity of 8.4 to 12.1 by axis.", "The remaining notes are on the crystal's structure and ground state.", "The gap in r²SCAN is typically 20 to 30% too narrow, by our tests."], "caution": "Some of these results are doubtful; see the notes after them.", "structure": {"cell": {"a": 8.916, "b": 6.936, "c": 6.472, "beta": 105.99}, "sites": [["Na", "4g", 0, 0.205, 0], ["Y", "4i", 0.2172, 0, 0.6175], ["P", "4i", 0.346, 0, 0.2233], ["O", "4i", 0.2411, 0, 0.992], ["O", "4i", 0.4821, 0, 0.7744], ["O", "8j", 0.1938, 0.3243, 0.6544], ["F", "4i", 0.0192, 0, 0.3096]], "relaxed_in": "r²SCAN", "starting_structure": "a calculated one from the Materials Project"}, "values": {"host_band_gap_eV": 7.52, "stable_charges": [1, 0, -1, -2, -3], "further_charges_may_be_stable": true, "transition_levels": [{"charges": "+1/0", "above_valence_band_eV": 1.15, "below_conduction_band_eV": 6.37}, {"charges": "0/-1", "above_valence_band_eV": 3.97, "below_conduction_band_eV": 3.55}, {"charges": "-1/-2", "above_valence_band_eV": 6.78, "below_conduction_band_eV": 0.74}, {"charges": "-2/-3", "above_valence_band_eV": 6.85, "below_conduction_band_eV": 0.67}], "formation_energy_with_fermi_level_at_valence_band_top_eV": {"+3": 1.96, "+2": 1.51, "+1": 1.1, "0": 2.25, "-1": 6.22, "-2": 12.99, "-3": 19.85}, "formation_energy_with_fermi_level_in_mid_gap_eV": 2.25, "growth_for_these_energies": {"favours_the_defect": "most", "chemical_potentials_from_elements_at_0_K_eV": {"Cr": -0.81, "Y": -5.41}, "in_equilibrium_with": ["solid NaF from the Materials Project", "solid YPO₄ from the Materials Project", "solid NaYF₄ from the Materials Project", "solid Na₅Cr(PO₄)₂F₂"]}, "unpaired_electrons": {"+1": 2, "0": 3, "-1": 4, "-2": 5, "-3": 4}, "capture_of_a_carrier": {"charge_before": -1, "captures": "hole", "zero_phonon_line_eV": 3.97, "relaxation_energy_eV": 1.48, "mean_phonon_energy_meV": 67, "huang_rhys_factor": 22.2, "classical_barrier_to_nonradiative_capture_eV": 1.05, "emission_peak_if_radiative_eV": 2.49, "emission_width_at_300_K_eV": 0.8}}, "ground_state": {"method": "r²SCAN", "program": "our DFT code", "energy_above_hull_meV_per_atom": 2, "magnetic_order": "none"}, "notes_on_the_results": {"notes": ["Aligned by the mean electrostatic potential, HSE06's valence-band top lies 0.84 eV below r²SCAN's, and its conduction-band bottom 0.23 eV above r²SCAN's, whose gap is 6.44 eV with the supercell's settings. Unless it is said below, a deep level stays put while those edges move, so its depth changes by that edge's shift.", "At a charge of +1, with two unpaired electrons and 87% of the atoms' spin on one Cr, it has 4 O at 1.87 to 1.93 Å and 1 F at 1.92 Å, where Y had 2 F at 2.28 Å and 6 O at 2.28 to 2.45 Å (of which 2 O are now 3.02 to 3.14 Å away and 1 F is now 3.03 Å away), and lies 0.5 Å off the site. At a charge of 0, with three unpaired electrons and 98% of the atoms' spin on one Cr, it has 4 O at 1.92 to 2.05 Å and 1 F at 1.94 Å, where Y had 2 F at 2.28 Å and 6 O at 2.28 to 2.45 Å (of which 2 O are now 2.98 to 3.06 Å away and 1 F is now 2.92 Å away), and lies 0.5 Å off the site. At a charge of −1, with four unpaired electrons and 98% of the atoms' spin on one Cr, it has 1 F at 2.02 Å and 4 O at 2.11 to 2.30 Å, where Y had 2 F at 2.28 Å and 6 O at 2.28 to 2.45 Å (of which 2 O are now 2.83 to 2.87 Å away and 1 F is now 2.70 Å away), and lies 0.3 Å off the site. At a charge of −2, with five unpaired electrons and 97% of the atoms' spin on one Cr, it has 6 O at 2.27 to 2.67 Å and 2 F at 2.35 to 2.41 Å, where Y had 2 F at 2.28 Å and 6 O at 2.28 to 2.45 Å. At a charge of −3, with four unpaired electrons and 94% of the atoms' spin on one Cr, it has 1 O at 1.83 Å and 2 F at 2.01 to 2.07 Å, where Y had 2 F at 2.28 Å and 6 O at 2.28 to 2.45 Å (of which 5 O are now 2.61 to 3.67 Å away), and lies 1.4 Å off the site, and one Na atom has moved 1.7 Å towards the defect's site.", "These energies put the crystal 2 meV per atom above its competing phases of other formulas, which is within the functional's error, so it is taken as level with them, which narrows the chemical potentials' range or fixes them.", "At a charge of −1 the defect can capture a hole from the valence-band top, which frees 3.97 eV. The atoms then move, by 3.8 amu^½ Å in mass-weighted distance, and give 1.48 eV to phonons, so the emission peaks at 2.49 eV. Of that relaxation, 0.54 eV is the correction for the cell's size, mostly for the ions' polarisation beyond it. The motion and its forces are only those within the cell. By the forces that set off that motion, the phonons' mean energy is 67 meV, and so the Huang–Rhys factor is 22. That makes the band 0.74 eV wide at half its height in the cold, and 0.80 eV at 300 K. The two states' parabolas cross 1.0 eV up, which is the classical barrier to capture without light. Any error in HSE06's gap passes into these energies. Stiff modes rule the phonons' mean energy, so the Huang–Rhys factor is a lower bound. This isn't the light of a transition within Cr's own d or f shells, which wasn't calculated. The hole is taken from its band's edge, though by this method it first traps itself in this crystal, by 1.09 eV, which would lower the zero-phonon line by as much. In our tests in GaN, this method's emission peaks were 0.15 to 0.9 eV too low.", "At a charge of +3 at least one starting structure didn't settle, or rearranged the whole cell, and is left out. Where Cr has a partly filled d or f shell, its levels are less sure, since r²SCAN misplaces such a shell. At a charge of +3 a state with four unpaired electrons lay lowest in PBEsol, but had some of its charge in a band. So the one that was kept, with no unpaired electrons, may be an excited state, and that charge more stable than it seems.", "F₂ and O₂ are taken as no richer than at 1000 K and 1 bar, and all else is at 0 K. With the Fermi level less than 1.30 eV below the conduction-band bottom its energy is below zero, so it would form until it had pushed the Fermi level back.", "At a charge of +2, where it isn't stable, the last carriers may be the band's own, which only so small a cell holds near the defect. The size correction reaches 1.7 eV, so the energy at a charge of +3 and −3 is less sure. By this method, the last hole at a charge of +1 is bound hardly more deeply, if at all, than one that traps itself in the perfect crystal, which gains 1.09 eV with its self-interaction avoided. So it may belong or pass to the host, and that charge may not be stable. The charge −2 is stable by only 0.04 eV, which is within this method's error, so it may not be stable at all. Only the nearest neighbours are listed, so longer bonds may be left out. HSE06 often makes so wide a gap too narrow, by a few tenths of an eV or, in the widest, by over 2 eV, so levels may lie further from one edge or both than is given, and one just inside the true gap may be missed. The edges' error also passes into the formation energies of charged states, and of those with a shallow or localised carrier."]}, "run_times": {"this_property": ["Our DFT code, r²SCAN single point (16 atoms, 48 k-points): 9 s on 4 vCPUs (Intel Xeon).", "Our DFT code, HSE06 single point with band energies (16 atoms, 30 k-points, bands at 2 k-points): 37 s on 16 vCPUs (Intel Xeon).", "Our DFT code, r²SCAN single point with band energies (16 atoms, 100 k-points, bands at 4 k-points): 13 s on 4 vCPUs (Intel Xeon).", "Our DFT code, r²SCAN DFPT Γ-point phonons, permittivity and Born charges with their ground state (16 atoms, 48 k-points, further k-points of its own for the field's response): 28 s on 16 vCPUs (AMD EPYC).", "pydefect, finite-size charge corrections, 48 runs: 1 to 3 s each on 4 vCPUs, summing to 1.7 min.", "Its runs, timed or not, include those on the perfect crystal, and any on an element, but not those behind its hull of competing phases."]}}